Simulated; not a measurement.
{"formula": "RbAgScCl6", "space_group": "C2", "property": "refractive index and optical absorption", "method": {"name": "r²SCAN+rVV10 by independent particles, moved to HSE06's gap, without excitons, local fields, phonons or spin–orbit coupling", "program": "dft", "known_error": "We have no test on magnets, and in our tests on 54 other crystals with direct gaps over 1.2 eV, it missed the refractive index measured below the gap by 3% on average."}, "notes": ["The onsets share the error of HSE06's gap. We have no test on such magnets, and in our tests on 44 magnetic insulators of 3d metals HSE06 missed the measured gap by 0.7 eV on average.", "Coordinates of k are in the reciprocal axes of the conventional cell.", "The remaining notes are on the crystal's structure and ground state.", "Without a U, the gap in r²SCAN+rVV10 of a compound with moments on an open d shell can be several times too narrow.", "r²SCAN+rVV10 can choose the wrong magnetic order, or give one to a crystal that really has none."], "caution": "Some of these results are doubtful; see the notes after them.", "values": {"refractive_index_at_long_wavelengths": 1.85, "electronic_permittivity": 3.43, "refractive_index_at_589_nm": 1.98, "refractive_index_at_589_nm_by_polarisation": {"at 38° from a": 1.61, "at 42° from c": 2.04, "along b": 2.24}, "birefringence_at_long_wavelengths": 0.261, "birefringence_at_589_nm": 0.632, "abbe_number": null, "onset_of_direct_absorption_at_1_per_μm_eV": 1.82, "onset_above_band_gap_eV": 0.34, "onset_of_direct_absorption_at_10_per_μm_eV": 2.47, "direct_absorption_at_589_nm_per_μm": 0, "efficiency_of_an_ideal_solar_cell_0.5_μm_thick_by_direct_absorption_percent": 13.1}, "structure": {"cell": {"a": 6.915, "b": 10.976, "c": 7.073, "beta": 94.21}, "sites": [["Rb", "2a", 0, 0, 0], ["Ag", "2b", 0, 0.3136, 0.5], ["Sc", "2b", 0, 0.6579, 0.5], ["Cl", "4c", 0.1194, 0.4802, 0.7102], ["Cl", "4c", 0.1652, 0.7908, 0.7299], ["Cl", "4c", 0.1967, 0.1575, 0.6803]], "relaxed_in": "r²SCAN+rVV10", "starting_structure": "a calculated one from the Alexandria database"}, "ground_state": {"method": "r²SCAN+rVV10", "program": "dft", "energy_above_hull_meV_per_atom": 62, "magnetic_order": "ferromagnetic", "kind_of_order_is_decided_in_this_method": false}, "notes_on_the_results": {"notes": ["Every transition is moved up by 0.93 eV, which makes the least direct gap 1.82 eV, as in HSE06. The band gap in HSE06 is 1.48 eV, and without a phonon or the flip of a spin nothing is absorbed between the two.", "The transition across r²SCAN+rVV10's least direct gap, at the zone-boundary point k = (0, 1, 0.5), is weak: its Kane energy 2|p|²/m is 0.04 eV, as a mean over polarisations. No transition at that point up to 3.0 eV higher has a mean Kane energy of 1 eV.", "Some polarisation reaches 1 per μm at 1.82 eV, and at 1.91 eV all of them do, a spread of 0.09 eV. The first polarisation lies at 12° from a and the last at 18° from c, 89° apart.", "Up to 9 eV, the mean ε₂, smoothed by 0.1 eV, has 6 peaks, of which the lowest in energy and the most prominent are 0.53 at 1.9 eV, 2.7 at 2.6 eV, 2.6 at 6.0 eV and 3.3 at 8.0 eV.", "The mean index rises by 0.1482 from 656 to 486 nm, for an Abbe number of 6.7, which doesn't count, since the crystal absorbs at or near those wavelengths.", "Sunlight (AM1.5G) offers 29.7 mA/cm² above the band gap of 1.48 eV, of which a film 500 nm thick on a mirror, with no reflection at its front, absorbs 12.3 by direct transitions. With only the radiative loss of a perfect absorber with that gap, a film's efficiency would be 13.1%. That is as uncertain as the absorption near the edge.", "The shift exceeds the gap that it corrects, so the strength of the absorption near the edge is uncertain. Where that absorption is strong, the index is uncertain too, even at long wavelengths. In a magnet one shift for all transitions is crude, and those within an ion's own shell, which colour many such crystals, are missing.", "The remaining notes are on the crystal's structure and ground state.", "The magnetic order is undecided, since the lowest states are too close to rank with confidence.", "The gap depends on the order: in r²SCAN+rVV10 and on the same k-points, another state, with opposed spins and no net moment, has a gap that is 0.05 eV wider."]}, "run_times": {"this_property": ["HSE06 single point with band energies (9 atoms, 30 k-points, bands at 5 k-points, spin-polarised): 18 s on 16 vCPUs (AMD EPYC).", "r²SCAN+rVV10 single point with independent-particle optics (9 atoms, 196 k-points, 94 bands, k·p interpolation between the k-points, spin-polarised): 56 s on 16 vCPUs (Intel Xeon).", "r²SCAN+rVV10 single point with independent-particle optics (9 atoms, 196 k-points, 1 k-point for the optics, 20 empty bands, spin-polarised): 61 s on 16 vCPUs (Intel Xeon).", "Together these used 36 vCPU-minutes."]}}